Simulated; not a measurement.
{"formula": "CdGa2Br2Cl2", "space_group": "C2/m", "property": "Bader charges", "method": {"name": "r²SCAN+rVV10, with Bader's analysis of the density", "program": "our DFT code", "known_error": "In our tests on over 100 crystals, our DFT code's and VASP's mean charges of an element differed by 0.01 e in the median, and by about 0.3 e at most, in perchlorates, where our DFT code's match a calculation with all the electrons."}, "notes": ["A Bader charge is not an oxidation state: in a salt it's usually smaller, and in an alloy it also counts how the atoms share the space.", "Our own script averages the atoms' charges, and gives any maximum of the density on a bond between two like atoms of a non-metal or metalloid to those atoms.", "The remaining notes are on the crystal's structure and ground state.", "The gap of a halide in r²SCAN+rVV10 is typically 25 to 35% too narrow, by our tests."], "values": {"mean_charges_e": {"Cd": 1.12, "Ga": 0.72, "Br": -0.6, "Cl": -0.68}, "mean_basin_volumes_Å3": {"Cd": 16.5, "Ga": 22.9, "Br": 35.1, "Cl": 28.8}}, "structure": {"cell": {"a": 14.002, "b": 3.966, "c": 8.045, "beta": 119.95}, "sites": [["Cd", "2a", 0, 0, 0], ["Ga", "4i", 0.1344, 0, 0.5571], ["Br", "4i", 0.4514, 0, 0.1849], ["Cl", "4i", 0.2069, 0, 0.2904]], "relaxed_in": "r²SCAN+rVV10", "starting_structure": "a calculated one from the Alexandria database"}, "ground_state": {"method": "r²SCAN+rVV10", "program": "our DFT code", "energy_above_hull_meV_per_atom": 115, "magnetic_order": "none"}, "run_times": {"this_property": ["Our DFT code, r²SCAN+rVV10 single point with Bader charges (7 atoms, 200 k-points): 32 s on 4 vCPUs (Intel Xeon)."]}}